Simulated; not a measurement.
{"formula": "Sr2FeNbO6", "space_group": "P4/mmm", "property": "magnetic ordering temperature, exchange couplings and magnons", "method": {"name": "r²SCAN linear response, with a classical Monte Carlo", "program": "The DFT code and UppASD 6.0.2", "known_error": "On insulators it came within a fifth of the measured ordering temperature for 10 of 16 in our first test, but within a quarter for only 3 of 11 in a second, where it gave 0.5 to 5 times the measured one."}, "notes": ["The spins are turned slightly, with all the electrons free to relax, and the energy is mapped on E = −Σ J e·e over pairs of unit vectors, so a positive J favours parallel spins.", "The magnons are from linear spin-wave theory without anisotropy.", "The response is on a k-mesh of 105 points, with 212 empty bands and a smearing of 0.05 eV.", "The response leaves out the U with which the crystal was relaxed.", "The Curie–Weiss temperature is much rougher than an ordering temperature, and can have the wrong sign where couplings compete.", "A coupling's neighbours are the number of such pairs that an atom of its first site has, on average.", "With the same couplings, quantum spins S would have mean-field and Curie–Weiss temperatures (S + 1)/S times as large as these classical ones.", "For Cr, Mn, Fe and Ni, r²SCAN's couplings are about 1.1 to 1.7 times too strong (judging by Alaei et al., arXiv:2504.15764). Classical spins order too low, which partly hides that in the temperature.", "The remaining notes are on the crystal's structure and ground state.", "The crystal lies 25 meV per atom above another structure of this formula, one from OQMD in space group I4/m.", "In our tests on oxides, the gap in r²SCAN with a U missed measured ones by 0.5 eV on average, and was about as often too wide as too narrow.", "r²SCAN+U can choose the wrong magnetic order, or give one to a crystal that really has none."], "values": {"neel_temperature_K": 221, "mean_field_temperature_K": 508, "curie_weiss_temperature_K": -495, "model_keeps_the_order": true, "magnon_bandwidth_meV": 57, "fastest_magnon_speed_km_per_s": 33, "slowest_magnon_speed_km_per_s": 14, "mean_spins_with_what_they_induce_μB": {"Fe": 4.83}, "chief_couplings": [{"pair": "Fe–Fe", "distance_Å": 3.99, "neighbours": 2, "spins": "opposed", "J_meV": -56.0}, {"pair": "Fe–Fe", "distance_Å": 5.63, "neighbours": 4, "spins": "half opposed", "J_meV": -1.5}, {"pair": "Fe–Fe", "distance_Å": 7.96, "neighbours": 4, "spins": "opposed", "J_meV": -3.8}]}, "structure": {"cell": {"a": 5.63, "c": 3.992}, "sites": [["Sr", "2e", 0, 0.5, 0.5], ["Fe", "1a", 0, 0, 0], ["Nb", "1c", 0.5, 0.5, 0], ["O", "1b", 0, 0, 0.5], ["O", "1d", 0.5, 0.5, 0.5], ["O", "4j", 0.2547, 0.2547, 0]], "relaxed_in": "r²SCAN+U (U = 2.5 eV on Fe)", "starting_structure": "a calculated one from the Alexandria database"}, "ground_state": {"method": "r²SCAN+U", "program": "dft", "energy_above_hull_meV_per_atom": 25, "magnetic_order": "antiferromagnetic"}, "notes_on_the_results": {"notes": ["In this calculation it is an insulator.", "All of one atom's couplings add up to: Fe +131 meV. In such a sum each counts as positive where it favours this order. The model fades them out between 7 and 14 Å, and each sum is of the faded ones, though the chief couplings are given whole. In the model, parallel spins lie 130 meV per spin above this order, with the structure held.", "In the model this order is stable against every small turn, so no spiral, canting or other order lies lower."]}, "run_times": {"this_property": ["r²SCAN single point (20 atoms, 75 k-points, spin-polarised, light settings): 23 s on 4 vCPUs (Intel Xeon).", "r²SCAN single point with exchange couplings (20 atoms, 105 k-points, spin-polarised): 93 s on 16 vCPUs (AMD EPYC).", "UppASD, classical Heisenberg Monte Carlo temperature scan with the model's ground state and spin waves (2 spins and 98 couplings per cell, supercells of some thousands of spins): 19 s on 16 vCPUs (AMD EPYC).", "Together these used 31 vCPU-minutes."]}}